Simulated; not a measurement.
{"step": "Ir(acac)(CO)2* → Ir(acac)(CO)* + CO*", "covered_by": "Zn*, 25 in the cell, or 15.5 a nm²", "abbreviations": {"acac": "acetylacetonate, C5H7O2"}, "face": "Ir(111)", "about": "Part of a network of reactions for the thermal atomic layer deposition of Ir on itself. The slab was cut from the crystal at rev-vdW-DF2's lattice (a = 3.859 Å), and is 11.1 Å thick, with its lowest 67% of atoms held. In rev-vdW-DF2's tests of this slab with Cl, CO and an adatom, a finer k-mesh than the energies' moved an energy of adsorption by up to 0.02 eV (1.0%), a wider cell (where the site was the same) by 0.05 eV (2.3%), and more held layers by 0.06 eV (2.9%), where the percentages are of those energies' mean size.", "method": "Plane-wave PAW DFT in our DFT code. rev-vdW-DF2 made the structures and vibrations, from starts that learned potentials proposed, and r²SCAN+rVV10, optB88-vdW and RPBE are single points on those structures. optB88-vdW is close kin to rev-vdW-DF2, so their agreement shows little. RPBE has no dispersion, so it binds large fragments too weakly, to the slab and to each other. A star marks what is adsorbed. Energies are electronic, with no zero-point energy unless they say so. PET-MAD ran with D3 dispersion. The slab is Ir150, with its lowest 100 atoms held, in a cell of 1.61 nm² by 32.5 Å, with a dipole correction. Its k-mesh is 2×2 shifted for structures and 3×3 shifted for energies, which are extrapolated from a Gaussian smearing of 0.2 eV. Each energy had a search for lower electronic states. rev-vdW-DF2's also tested for a magnet, and the other methods have spin only where it found one. In a bond or a structure the slab's atoms are marked (s) and the layer's (l), and z is from the slab's highest atom under the layer alone. Atoms count as bonded within 1.22 times the sum of their covalent radii plus 0.1 Å, and hollows of different stacking aren't told apart. Wavenumbers are with the slab held still, so by the reduced mass the stretch of a bond to one of its atoms is too low, by up to about half where that atom is much the lighter. The layer is held still too, so the stretch of a heavy atom's bond to one of its light atoms can be several times too low. The layer serves as the surface. Its atoms stay near their places in the lowest arrangement found in which all touch the slab, and none of the slab's moves by over about 1.8 Å. Each energy is taken against that layer alone. Whatever the equation names is added to the whole layer. Whether such a layer would form, or last at a process's temperature, isn't tested here. Each reactant and product is at its lowest found, in a cell of its own with the whole layer.", "the_layer_alone_in_rev-vdW-DF2": {"copies_by_their_bonds": {"Zn to 3 Ir": 25}, "contacts_of_bonding_length_between_copies": {"Zn–Zn": 75}}, "search": "The learned potential PET-MAD began 18 scans and 40 guesses with the bonds half made, and refined the lowest. DFT tried 3 of its lowest paths, and a lower one may exist. Moves between sites are taken to be faster than the step.", "known_errors": ["Against 15 barriers of small molecules on Ru, Rh, Ir and NiAl, derived from measurements (three are those of functionals that match molecular beams, one of them RPBE), the mean absolute error was 0.41 eV (46% of the mean size) in rev-vdW-DF2, 0.50 (55%) in r²SCAN+rVV10, 0.35 (39%) in optB88-vdW and 0.16 (18%) in RPBE. On average rev-vdW-DF2 put the 7 from the gas 0.56 eV (77%) too low, the 5 splittings on the surface 0.29 eV (31%) too low and the 3 recombinations 0.28 eV (22%) too high. In rev-vdW-DF2, 29 differences between them of over 0.2 eV (0.87 on average) were 58% off, and 86% had the right sign. So rev-vdW-DF2 missed our pass mark (0.2 eV and 25%, with differences under 50% off and 85% right in sign). RPBE met it. Trends between faces are barely tested. No measured case had a halogen, a precursor or a large ligand, or was on Mo or a silicide.", "In all 26 whole reactions that were checked against tabulated enthalpies (of metal halides, carbonyls and RuO₄), all four methods put the way from the gaseous precursor to the film too far uphill, by a mean 1.6 to 1.9 eV a molecule (47% to 57% of the mean size). Their spread doesn't show this error, and how it's shared among the steps is unknown.", "That check is of clean faces. Among spectators only two values were checked, water's binding among O on Ru and CO's barrier to burning among O on Rh (with 0.44 of a layer, against the measured 0.5), and the mean absolute error was 0.18 eV (20% of the mean size) in rev-vdW-DF2, 0.33 (37%) in r²SCAN+rVV10, 0.18 (21%) in optB88-vdW and 0.27 (30%) in RPBE. These are too few for a pass.", "A lower arrangement may exist. A fragment that is no step's reactant has seldom had such a start.", "Of 161 random states and tops on covered faces, a search twice as long from another seed found one lower by over 0.1 eV for 29 (18%), by 1.12 eV at most, and only a higher one for 25. It found one for 1 of the 2 that had none.", "In 14 random cases with no spin in the narrower cells, VASP's r²SCAN+rVV10 gave the saddles' heights over their two ends within 0.008 eV of this program's on average (1.0% of their mean size), and 0.04 eV at worst."], "outcome": "The top is a saddle that was converged on DFT's forces, with a negative curvature along its mode. DFT relaxations from its two sides gave the structures before and after it. Those could stop at 0.05 eV/Å, so either may be a shelf and no true minimum.", "top_above_the_reactants_eV": {"covered": {"rev-vdW-DF2": 1.18, "r²SCAN+rVV10": 1.04, "optB88-vdW": 1.21, "RPBE": 1.5, "range": "0.46 eV, 37% of their mean size (0.17 eV without RPBE)"}, "clean": {"rev-vdW-DF2": 0.42, "r²SCAN+rVV10": 0.35, "optB88-vdW": 0.45, "RPBE": 0.79}}, "top_above_the_free_molecule_eV": {"covered": {"rev-vdW-DF2": 0.3, "r²SCAN+rVV10": -0.1, "optB88-vdW": 0.12, "RPBE": 1.92, "range": "2.02 eV, 331% of their mean size (0.40 eV without RPBE)", "signs": "differ"}, "clean": {"rev-vdW-DF2": -2.57, "r²SCAN+rVV10": -3.22, "optB88-vdW": -2.55, "RPBE": -0.18}}, "rise_of_the_top_from_the_clean_face_eV": {"rev-vdW-DF2": 2.87, "r²SCAN+rVV10": 3.12, "optB88-vdW": 2.67, "RPBE": 2.1, "range": "1.02 eV, 38% of their mean size (0.45 eV without RPBE)", "signs": "agree"}, "rates": {"about": "By transition-state theory, at kT/h over the highest in free energy of the top and the two sides, with no tunnelling, diffusion or count of equivalent paths. Where two fragments meet, a constant is per site, and is to be multiplied by both coverages. The adsorbate's atoms vibrate harmonically on a rigid slab, with imaginary modes and those under 50 cm⁻¹ raised to that, which understates the entropy of what is loosely bound. They leave out the layer's own vibrations and the entropy of its arrangements. The products apart have no energy here, so no rise to them is counted.", "°C": [200, 300, 400], "forward": {"rev-vdW-DF2_zero_point_change_to_the_top_eV": -0.09, "rev-vdW-DF2_prefactor_over_the_top_at_300_°C_per_s": "1.3e+13", "log10_rate_constant_per_s": {"rev-vdW-DF2": [1.4, 3.6, 5.1], "r²SCAN+rVV10": [2.9, 4.7, 6.0], "optB88-vdW": [1.1, 3.3, 4.8], "RPBE": [-2.0, 0.7, 2.7], "range": [4.9, 4.0, 3.3], "range_without_RPBE": [1.8, 1.4, 1.2]}}, "from_the_gas": {"about": "Of an ideal gas that is trapped at every collision, and then either leaves or takes this step, on 15 sites a nm².", "collisions_per_site_and_s_at_10_Pa": [4300.0, 3900.0, 3600.0], "log10_chance_per_collision": {"rev-vdW-DF2": [-7.7, -7.0, -6.5], "r²SCAN+rVV10": [-3.4, -3.5, -3.5], "optB88-vdW": [-5.7, -5.4, -5.1], "RPBE": [-24.9, -21.2, -18.6], "range": [21.5, 17.7, 15.1], "range_without_RPBE": [4.3, 3.5, 3.0]}}}, "in_rev-vdW-DF2": {"apart": {"Ir(acac)(CO)2*": "Ir to 1 Zn"}, "along_the_path": {"before": {"eV_against_the_top_on_the_structures_mesh": -1.16, "parting_Ir1–C16_Å": 1.85, "bonded": "Ir to 1 Zn"}, "top": {"eV_against_the_top_on_the_structures_mesh": 0.0, "parting_Ir1–C16_Å": 3.02, "bonded": "Ir to 3 Zn; C to 1 Zn"}, "after": {"eV_against_the_top_on_the_structures_mesh": -0.01, "parting_Ir1–C16_Å": 3.4, "bonded": "Ir to 3 Zn; C to 1 Zn"}}, "at_the_top": {"bonds_to_the_slab_Å": {"Ir1–Zn(l)": [2.6, 2.66, 2.67], "C16–Zn(l)": [2.07]}, "own_bonds_Å": {"C2–C6": 1.5, "Ir1–O7": 2.13, "C6–O7": 1.28, "C6–C8": 1.41, "C8–C10": 1.39, "C10–C11": 1.5, "Ir1–O15": 2.08, "C10–O15": 1.3, "C16–O17": 1.15, "Ir1–C18": 1.81, "C18–O19": 1.17}, "bader_charge_e": -0.76, "bader_charges_e": {"Ir1": 0.3, "C2": 0.02, "C6": 0.77, "O7": -1.08, "C8": -0.05, "C10": 0.69, "C11": 0.01, "O15": -1.13, "C16": 0.92, "O17": -1.1, "C18": 0.85, "O19": -1.14}, "work_function_eV": {"the_layer_alone": 4.69, "with_it": 4.26}, "wavenumbers_cm-1": "30i 23 33 35 49 67 74 76 80 88 99 107 135 158 175 195 204 232 253 254 277 402 420 470 510 527 564 583 635 659 778 922 934 998 1008 1011 1013 1179 1253 1343 1345 1361 1408 1412 1426 1431 1500 1540 1916 1964 2919 2940 2987 3011 3049 3053 3109", "structure_Å": "Ir1 0.00 0.00 4.30; C2 2.35 2.75 6.83; H3 1.50 3.16 7.39; H4 3.22 2.64 7.49; H5 2.60 3.49 6.04; C6 1.96 1.46 6.16; O7 0.79 1.45 5.65; C8 2.87 0.38 6.14; H9 3.78 0.49 6.73; C10 2.67 -0.85 5.52; C11 3.61 -1.99 5.78; H12 4.35 -1.75 6.55; H13 3.03 -2.87 6.08; H14 4.13 -2.25 4.84; O15 1.71 -1.12 4.68; C16 -0.33 -3.00 4.24; O17 -0.52 -3.24 5.35; C18 -1.70 0.56 4.59; O19 -2.76 0.89 4.96; Zn(l) -0.08 1.58 2.24; Zn(l) -1.44 -0.87 2.25; Zn(l) 1.28 -0.85 2.12; Zn(l) -0.08 -3.32 2.21"}}, "notes": ["Ir(acac)(CO)2* is bound differently on the clean face (Ir to 3 Ir; C to 1 Ir (×2)), so the two faces' values are of unlike states.", "Ir(acac)(CO)2* is taken as it lands from the gas, with no full bond from its Ir to the slab. A form with one may be much lower, and may be the one in which it lands on another face.", "In RPBE the reactant lies above the free molecule at this structure, so barriers and rates from that state mean little there."], "run_times": ["a search for a fragment's layers with the learned potential PET-MAD (179 atoms): 5,122 s on 16 vCPUs (AMD EPYC).", "anneals by molecular dynamics, and relaxations with a learned potential, and not DFT (175 atoms): 144 s on one shared H100.", "relaxations with a learned potential, and not DFT (175 atoms): 4 s on one shared H100.", "rev-vdW-DF2 relaxation of a slab in our DFT code, 2 runs (175 atoms): 151 to 372 s each on 16 vCPUs (AMD EPYC, Intel Xeon).", "a run of our DFT code that needed more memory, 3 runs (175 to 194 atoms): 319 to 1,212 s each on 16 vCPUs (AMD EPYC, Intel Xeon).", "rev-vdW-DF2 single point on a slab in our DFT code, with a search for lower electronic states, 3 runs (175 to 194 atoms): 772 to 3,170 s each on 32 vCPUs (AMD EPYC, Intel Xeon).", "a search for a fragment's poses with the learned potential PET-MAD (194 atoms): 4,170 s on 16 vCPUs (Intel Xeon).", "a search for a step's saddles with the learned potential PET-MAD (194 atoms): 3,859 s on 16 vCPUs (Intel Xeon).", "rev-vdW-DF2 search for a saddle and its ends in our DFT code, with the learned potential PET-MAD choosing the steps (194 atoms): 7,421 s on 16 vCPUs (AMD EPYC).", "r²SCAN+rVV10 single point on a slab in our DFT code, with a search for lower electronic states, 2 runs (175 to 194 atoms): 1,300 to 1,518 s each on 16 vCPUs (Intel Xeon).", "optB88-vdW single point on a slab in our DFT code, with a search for lower electronic states, 2 runs (175 to 194 atoms): 316 to 674 s each on 16 vCPUs (AMD EPYC, Intel Xeon).", "RPBE single point on a slab in our DFT code, with a search for lower electronic states, 2 runs (175 to 194 atoms): 439 to 680 s each on 16 vCPUs (Intel Xeon).", "rev-vdW-DF2 single point on a slab in our DFT code, with a search for lower electronic states (175 atoms): 173 s on 16 vCPUs (Intel Xeon).", "rev-vdW-DF2 force constants of an adsorbate by finite differences in our DFT code, 4 runs (194 atoms): 1,660 to 3,468 s each on 16 vCPUs (AMD EPYC, Intel Xeon)."]}